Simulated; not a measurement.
{"material": "amorphous SiO₂/largely crystalline HfO₂ with an oxide layer of 75% Ba and 25% Dy", "family": "dipole layers between amorphous silica and largely crystalline hafnia", "design": {"dopant": "Ba", "codopant": "Dy", "share": 25}, "added_cations_1e14_per_cm2": {"Ba": 5.44, "Dy": 1.81}, "method": "Learned potentials made this structure. NEP89 quenched the two films, and PET-MAD relaxed them, and then, with every mass set to 25 u, melted the middle of the stack at 5000 K, held it at 3200 K for 4.5 ps, cooled it to 1400 K in 9 ps and then to 100 K, and relaxed it. r²SCAN in our DFT code at 500 eV (PAW, Γ point, dipole correction) then relaxed it for up to 12 steps, towards 0.12 eV/Å. Atoms tagged 0 stayed where the potentials put them, and those tagged 2 moved as one body. The undoped stacks' and crystalline oxides' values were calculated beforehand in our DFT code, with the same PAW files. A threshold shift is the vacuum step of a blank, which is the same stack with a layer of HfO₂, less this stack's. The learned potential is poor for open 4f shells, so it melted Y in place of Dy, and only the DFT relaxation tells the two apart. There Dy is trivalent, with its 4f electrons held in the core, so their levels are left out of the gap.", "check_against_measurements": "This method missed its check: for six elements, differences between mean shifts were 0.32 V off, where 0.25 was allowed and predicting no change gives 0.44. That supports a large change's direction, and not its size. The other quantities are unchecked. No measured shift was compared for Ba. Measured with Dy alone, in other stacks: about −0.25 V from a 1 nm cap, of which an unknown share reached the interface (Van Elshocht et al., Journal of Vacuum Science and Technology B 27, 209, 2009).", "limits": "There is no silicon channel, gate metal or fixed charge, and the layer was put at the interface by hand. The potentials have no explicit long-range electrostatics. PET-MAD's energies favour large dipoles more than r²SCAN's do, so it probably exaggerates differences between layers. The slab's free faces can set its gap. The melt's height is fixed by an assumed volume for each oxide, which the added thickness mostly repeats.", "note": "This is one small glass. Its step scatters from glass to glass by 0.6 to 1.2 V, depending on the layer, so only the mean of many is a prediction. A state's shares are as our DFT code divides it among the atoms, and another division would give other shares.", "caution": "Some of these results are doubtful; see the notes after them.", "zero_of_the_shifts": "The blank only adds HfO₂ to HfO₂, which should shift nothing, yet its vacuum step lies 0.26 ± 0.05 V from that of the stack with no layer, for an unknown cause. So the zero of these shifts is unsure by about that much, and those from the blank were mostly more negative than the measured ones.", "threshold_shift_of_all_cells_V": {"mean": -1.202, "standard_error": 0.08, "cells": 128, "mean_from_the_stack_with_no_layer": -0.937}, "r2SCAN": {"vacuum_step_hafnia_less_silica_eV": 0.787, "slab_gap_eV": 2.735, "highest_filled_state_shares": {"O": 0.94, "Si": 0.0, "Hf": 0.06, "Ba": 0.0, "Dy": 0.0}, "lowest_empty_state_shares": {"O": 0.65, "Si": 0.3, "Hf": 0.0, "Ba": 0.03, "Dy": 0.01}, "threshold_shift_V": -2.28, "largest_force_left_eV_per_angstrom": 0.319, "dopants": {"Ba": {"effective_coordination_number": 5.3, "oxygen_bond_angstrom": 2.726, "share_of_its_oxygens_on_Si": 0.44, "share_of_its_oxygens_on_Hf": 0.6}, "Dy": {"effective_coordination_number": 4.96, "oxygen_bond_angstrom": 2.188, "share_of_its_oxygens_on_Si": 0.5, "share_of_its_oxygens_on_Hf": 0.5}}, "Si_O_Si_bridges": 42, "oxygens_on_one_Si": 11, "O_O_bonds": 0}, "HSE06_on_that_structure": {"vacuum_step_hafnia_less_silica_eV": 0.709, "slab_gap_eV": 3.752}, "structure_from_the_learned_potentials": {"cell_angstrom": [10.5, 10.5, 30.0], "elements": "O Si Si O O Si Si O O Si O O Si O O O O O Si O O O O O O O O O Si O O Si O O O Si Si O O O Si O O O Si O O Si O O Si Si Si O Si O O O O Si O O Si Si Si O Si Si O O O O Hf Hf O Hf Hf O O O Hf Hf O O O O O O O O O O Hf O O O Hf Hf Hf O O O O O O Hf O Hf O O O O O O O O O Hf Hf Hf O O O Hf O O O Hf O O Hf Hf Hf O O Hf O O Hf O O Hf O Hf O Ba O O O Ba O Dy Ba Ba O O Dy O Ba O Ba", "tags": "10001011111010010011000010101010111011110000100001011100011010100010011012111211221212221212222112122111222112121122222121111112121121222211112211111111111111111", "positions_angstrom": [[10.187, 0.27, 9.81], [2.773, 7.508, 6.251], [5.548, 6.995, 7.055], [3.584, 1.217, 7.996], [2.721, 1.361, 10.435], [3.217, 6.475, 8.761], [0.096, 4.947, 10.701], [3.644, 4.776, 15.346], [4.624, 10.046, 9.753], [2.241, 9.731, 16.017], [8.316, 2.413, 9.452], [2.497, 7.604, 7.85], [4.254, 5.427, 14.03], [8.548, 8.969, 6.093], [0.393, 4.509, 6.829], [8.078, 5.07, 18.782], [6.854, 7.806, 7.567], [10.115, 5.268, 9.192], [3.978, 1.065, 9.542], [2.425, 8.541, 12.24], [9.142, 8.653, 8.663], [6.147, 5.694, 6.293], [2.276, 0.732, 5.863], [8.913, 0.657, 7.63], [1.569, 4.202, 10.819], [10.33, 0.14, 5.486], [0.837, 0.208, 12.299], [8.212, 4.478, 7.537], [0.988, 9.178, 11.806], [4.796, 1.503, 5.713], [9.558, 3.794, 11.22], [2.027, 4.667, 6.783], [2.934, 6.449, 10.362], [1.409, 6.995, 14.032], [5.27, 2.0, 9.946], [0.05, 9.358, 9.084], [5.531, 3.575, 9.749], [3.002, 9.29, 14.621], [0.784, 9.585, 18.914], [9.228, 6.291, 13.873], [6.69, 4.342, 6.994], [7.545, 0.778, 5.37], [4.416, 7.71, 6.099], [2.776, 3.269, 6.373], [6.08, 9.55, 10.148], [5.593, 3.934, 8.136], [2.401, 5.958, 5.815], [9.656, 5.201, 7.645], [9.346, 6.672, 7.034], [8.206, 1.813, 12.101], [8.824, 0.057, 6.098], [3.026, 4.999, 11.128], [10.493, 6.93, 13.194], [0.885, 8.62, 10.254], [1.202, 10.078, 6.191], [2.55, 5.073, 8.271], [4.798, 6.534, 8.415], [0.129, 6.173, 11.706], [4.27, 4.312, 10.381], [6.364, 1.635, 6.126], [6.847, 3.954, 10.712], [6.475, 1.238, 7.709], [8.143, 2.913, 11.005], [3.366, 1.736, 6.48], [7.773, 1.135, 8.692], [0.888, 9.844, 7.781], [2.718, 7.972, 13.724], [8.456, 7.984, 7.359], [6.737, 3.186, 5.882], [3.315, 4.993, 12.688], [7.298, 10.465, 9.742], [1.851, 8.677, 5.597], [0.89, 3.463, 20.463], [4.54, 2.189, 24.205], [8.097, 2.648, 15.645], [8.048, 3.242, 20.373], [1.147, 8.487, 20.56], [2.789, 1.04, 24.629], [9.491, 0.357, 17.387], [1.362, 1.78, 19.447], [2.787, 10.106, 23.101], [6.292, 10.105, 23.1], [9.668, 4.652, 20.914], [4.539, 3.442, 22.623], [8.402, 8.141, 18.601], [6.292, 8.732, 24.57], [9.79, 8.731, 24.581], [8.05, 8.694, 22.618], [8.3, 8.856, 15.661], [2.787, 6.293, 24.63], [6.229, 9.809, 21.008], [4.54, 0.717, 22.814], [9.787, 4.851, 23.106], [8.039, 5.97, 22.81], [6.29, 1.04, 24.628], [6.29, 0.663, 17.299], [8.058, 8.866, 20.411], [4.539, 7.439, 24.202], [4.658, 3.426, 20.472], [1.031, 8.693, 22.618], [8.042, 3.444, 22.621], [9.84, 9.852, 20.998], [6.023, 6.432, 17.162], [9.723, 2.101, 20.999], [1.038, 0.72, 22.812], [2.786, 4.853, 23.108], [4.538, 5.967, 22.815], [9.801, 6.011, 19.098], [9.986, 7.351, 20.538], [6.291, 3.481, 24.576], [6.74, 2.77, 18.647], [8.041, 0.72, 22.81], [2.845, 8.756, 17.16], [10.366, 6.859, 17.344], [1.038, 3.442, 22.626], [2.785, 8.732, 24.569], [6.289, 6.292, 24.628], [8.041, 2.187, 24.203], [6.289, 4.854, 23.105], [6.222, 5.797, 18.984], [4.54, 8.692, 22.618], [5.832, 5.212, 13.816], [2.808, 7.426, 20.048], [10.055, 0.807, 19.448], [4.053, 7.093, 13.962], [9.273, 2.638, 18.693], [6.336, 4.654, 20.9], [8.041, 7.439, 24.201], [2.79, 9.855, 20.97], [9.785, 3.479, 24.579], [8.017, 1.76, 17.335], [6.0, 0.786, 19.425], [1.036, 7.44, 24.202], [2.784, 4.139, 20.996], [9.786, 6.288, 24.63], [9.79, 10.101, 23.103], [9.789, 1.036, 24.631], [1.037, 5.968, 22.814], [4.473, 8.483, 20.543], [6.3, 2.094, 20.958], [4.195, 1.845, 19.259], [9.647, 8.795, 17.026], [2.789, 3.482, 24.581], [1.038, 2.186, 24.208], [6.272, 8.278, 10.969], [4.556, 2.768, 16.693], [2.719, 0.723, 16.491], [4.557, 4.683, 18.86], [6.167, 7.41, 20.158], [9.256, 0.379, 14.187], [0.908, 4.85, 18.984], [0.696, 1.724, 10.845], [5.693, 8.81, 16.403], [7.234, 6.325, 12.147], [0.659, 9.504, 15.743], [10.256, 8.471, 12.668], [2.757, 0.196, 18.693], [4.722, 9.658, 18.959], [7.974, 5.242, 15.83], [7.991, 0.234, 19.489], [2.591, 6.175, 17.464]]}, "structure_after_r2SCAN": {"cell_angstrom": [10.5, 10.5, 30.0], "elements": "O Si Si O O Si Si O O Si O O Si O O O O O Si O O O O O O O O O Si O O Si O O O Si Si O O O Si O O O Si O O Si O O Si Si Si O Si O O O O Si O O Si Si Si O Si Si O O O O Hf Hf O Hf Hf O O O Hf Hf O O O O O O O O O O Hf O O O Hf Hf Hf O O O O O O Hf O Hf O O O O O O O O O Hf Hf Hf O O O Hf O O O Hf O O Hf Hf Hf O O Hf O O Hf O O Hf O Hf O Ba O O O Ba O Dy Ba Ba O O Dy O Ba O Ba", "tags": "10001011111010010011000010101010111011110000100001011100011010100010011012111211221212221212222112122111222112121122222121111112121121222211112211111111111111111", "positions_angstrom": [[10.195, 0.286, 9.782], [2.773, 7.508, 6.251], [5.548, 6.995, 7.055], [3.584, 1.217, 7.996], [2.654, 1.375, 10.446], [3.217, 6.475, 8.761], [0.039, 4.862, 10.701], [2.866, 4.473, 15.306], [4.623, 10.122, 9.838], [1.209, 9.505, 16.142], [8.23, 2.436, 9.441], [2.497, 7.604, 7.85], [3.686, 5.319, 14.268], [8.548, 8.969, 6.093], [0.393, 4.509, 6.829], [7.005, 4.814, 18.873], [6.854, 7.806, 7.567], [10.115, 5.268, 9.192], [3.923, 1.104, 9.565], [2.007, 8.148, 12.434], [9.142, 8.653, 8.663], [6.147, 5.694, 6.293], [2.276, 0.732, 5.863], [8.913, 0.657, 7.63], [1.556, 4.22, 10.758], [10.33, 0.14, 5.486], [0.683, -0.018, 12.335], [8.212, 4.478, 7.537], [0.7, 8.947, 11.874], [4.796, 1.503, 5.713], [9.602, 3.6, 11.158], [2.027, 4.667, 6.783], [2.928, 6.5, 10.346], [0.712, 6.793, 14.235], [5.192, 2.07, 9.965], [0.05, 9.358, 9.084], [5.501, 3.634, 9.769], [2.074, 9.159, 14.775], [-0.366, 9.321, 18.975], [8.589, 6.131, 13.676], [6.69, 4.342, 6.994], [7.545, 0.778, 5.37], [4.416, 7.71, 6.099], [2.776, 3.269, 6.373], [6.062, 9.79, 10.437], [5.593, 3.934, 8.136], [2.401, 5.958, 5.815], [9.656, 5.201, 7.645], [9.346, 6.672, 7.034], [7.959, 1.846, 12.119], [8.824, 0.057, 6.098], [2.947, 5.055, 11.132], [9.943, 6.766, 13.178], [0.779, 8.545, 10.267], [1.202, 10.078, 6.191], [2.55, 5.073, 8.271], [4.798, 6.534, 8.415], [-0.062, 5.998, 11.783], [4.289, 4.418, 10.466], [6.364, 1.635, 6.126], [6.833, 4.022, 10.695], [6.475, 1.238, 7.709], [8.078, 2.918, 11.003], [3.366, 1.736, 6.48], [7.773, 1.135, 8.692], [0.888, 9.844, 7.781], [2.038, 7.753, 14.004], [8.456, 7.984, 7.359], [6.737, 3.186, 5.882], [3.092, 5.119, 12.696], [7.304, 10.483, 9.754], [1.851, 8.677, 5.597], [-0.228, 3.172, 20.58], [3.401, 1.917, 24.303], [7.126, 2.382, 15.723], [6.918, 2.98, 20.499], [0.006, 8.242, 20.658], [1.65, 0.769, 24.727], [8.359, 0.118, 17.429], [0.233, 1.507, 19.558], [1.648, 9.834, 23.2], [5.153, 9.833, 23.198], [8.558, 4.39, 21.009], [3.4, 3.17, 22.721], [7.232, 8.011, 18.624], [5.153, 8.46, 24.668], [8.651, 8.459, 24.679], [6.912, 8.422, 22.716], [7.346, 8.531, 15.693], [1.648, 6.021, 24.728], [5.104, 9.521, 21.095], [3.401, 0.445, 22.912], [8.648, 4.579, 23.204], [6.9, 5.698, 22.908], [5.152, 0.768, 24.726], [5.174, 0.466, 17.385], [6.939, 8.627, 20.484], [3.4, 7.168, 24.3], [3.518, 3.166, 20.58], [-0.108, 8.422, 22.716], [6.903, 3.172, 22.719], [8.713, 9.599, 21.08], [5.025, 6.016, 17.186], [8.59, 1.83, 21.099], [-0.1, 0.449, 22.911], [1.647, 4.581, 23.206], [3.399, 5.695, 22.913], [8.732, 5.686, 19.238], [8.829, 7.117, 20.587], [5.152, 3.21, 24.674], [5.612, 2.561, 18.754], [6.903, 0.448, 22.908], [1.776, 8.494, 17.264], [9.258, 6.58, 17.468], [-0.101, 3.17, 22.724], [1.646, 8.461, 24.668], [5.15, 6.02, 24.727], [6.903, 1.915, 24.302], [5.15, 4.582, 23.203], [5.112, 5.455, 19.038], [3.402, 8.42, 22.716], [5.279, 5.194, 14.147], [1.654, 7.182, 20.111], [8.923, 0.555, 19.533], [3.366, 6.957, 14.448], [8.16, 2.395, 18.8], [5.209, 4.391, 20.982], [6.902, 7.168, 24.299], [1.64, 9.588, 21.054], [8.646, 3.207, 24.678], [6.913, 1.55, 17.432], [4.877, 0.536, 19.53], [-0.103, 7.168, 24.3], [1.651, 3.867, 21.093], [8.647, 6.016, 24.728], [8.651, 9.83, 23.202], [8.65, 0.764, 24.729], [-0.102, 5.696, 22.912], [3.343, 8.213, 20.64], [5.169, 1.826, 21.062], [3.066, 1.587, 19.38], [8.61, 8.543, 17.145], [1.65, 3.21, 24.679], [-0.1, 1.915, 24.306], [6.25, 8.761, 11.553], [3.46, 2.506, 16.839], [1.588, 0.508, 16.642], [3.403, 4.406, 18.941], [4.977, 7.124, 20.12], [8.406, 0.229, 14.409], [-0.172, 4.543, 19.074], [0.645, 1.596, 11.041], [4.781, 8.493, 16.681], [6.468, 6.349, 12.338], [-0.362, 9.261, 15.821], [9.842, 8.301, 12.574], [1.635, -0.062, 18.825], [3.6, 9.418, 19.076], [7.203, 5.075, 15.956], [6.865, 0.003, 19.578], [1.513, 5.917, 17.572]]}, "notes_on_the_results": {"known_limit": "Where our DFT code holds a lanthanide's 4f shell in the core, it uses pslibrary's PAW files with an added f projector. That projector was set by agreement with VASP, so a repeat in VASP isn't wholly independent. "}, "run_times": ["melt and quench of 2 cells with the learned potential PET-MAD, 64 runs (161 atoms): 2,192 to 5,043 s each on 4 vCPUs (AMD EPYC, Intel Xeon).", "r²SCAN relaxation in our DFT code, 128 runs (161 atoms): 113 to 1,314 s each on 16 vCPUs (AMD EPYC, Intel Xeon).", "HSE06 single point in our DFT code, 4 runs (161 atoms): 537 to 1,134 s each on 16 vCPUs (AMD EPYC, Intel Xeon)."]}